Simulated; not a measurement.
{"formula": "La4ZnTe3", "space_group": "Cmmm", "property": "relaxed structure and formation energy", "method": {"name": "r²SCAN+rVV10", "program": "dft", "known_error": "On compounds with a large volume per atom in our tests, it missed measured formation enthalpies by 0.06 eV per atom and volumes by 1.7% on average. Its competing phases and elements may have used any of our builds. Put on one zero, their energies agreed within 0.13 meV per atom in nine of ten, but about one magnetic run in fifty ended in another state."}, "notes": ["A learned potential took the relaxation's first steps, and DFT finished it. No distortion of lower symmetry was looked for, except any that an order of spins or orbitals brings, so the crystal may be unstable against one.", "The values with spin–orbit coupling rest on a further run, with no atom moved. All the others leave it out.", "The hull is built from a list of measured and predicted phases of these elements, in the same method. Most of those were relaxed by a learned potential and then loosely by DFT, which in a few left the potential's cell as it was.", "The states at the Fermi level are averaged over about 0.1 eV.", "A label such as La1 counts that element's sites, in the structure's order.", "The formation energy is relative to double hcp La, hcp Zn and trigonal Te.", "Our list of phases has no other structure of this formula, so none was compared."], "values": {"formation_energy_eV_per_atom": -1.433, "energy_above_hull_meV_per_atom": 28, "cohesive_energy_eV_per_atom": 4.7, "band_gap_eV": 0.0, "states_at_fermi_level_per_eV_per_atom": 0.49, "unenhanced_sommerfeld_coefficient_mJ_per_K2_per_mol_of_atoms": 1.16, "density_g_per_cm3": 6.31, "volume_Å3_per_atom": 33.05, "magnetic_order": "none", "formation_energy_with_spin_orbit_eV_per_atom": -1.43, "band_gap_with_spin_orbit_eV": 0.0, "states_at_fermi_level_with_spin_orbit_per_eV_per_atom": 0.49, "dimensions_of_bonding": 3, "is_polar": false, "nearest_neighbours_Å": {"La–Zn": 3.12, "La–Te": 3.21}, "neighbours": {"La1": "2 Zn at 3.12 Å and 4 Te (2 at 3.22 and 2 at 3.30 Å)", "La2": "1 Zn at 3.13 Å and 5 Te (4 at 3.21 and 1 at 3.30 Å)", "Zn": "6 La (4 at 3.12 and 2 at 3.13 Å) [octahedron]", "Te1": "6 La at 3.30 Å", "Te2": "6 La (4 at 3.21 and 2 at 3.22 Å)"}, "lowest_mixture_of_other_formulas": [{"formula": "LaTe", "space_group": "Fm-3m", "share_of_atoms": 0.75, "formation_energy_eV_per_atom": -1.842, "structure_is_from": "the Materials Project"}, {"formula": "LaZn", "space_group": "Pm-3m", "share_of_atoms": 0.25, "formation_energy_eV_per_atom": -0.319, "structure_is_from": "the Materials Project"}], "energy_above_that_mixture_meV_per_atom": 28}, "structure": {"cell": {"a": 9.316, "b": 12.858, "c": 4.414}, "sites": [["La", "4g", 0.2628, 0, 0], ["La", "4j", 0, 0.2569, 0.5], ["Zn", "2c", 0.5, 0, 0.5], ["Te", "2d", 0, 0, 0.5], ["Te", "4e", 0.25, 0.25, 0]], "relaxed_in": "r²SCAN+rVV10", "before_relaxation": {"source": "a calculated one from the Alexandria database", "space_group": "Cmmm", "cell": {"a": 9.285, "b": 12.89, "c": 4.456}, "sites": [["La", "4g", 0.2603, 0, 0], ["La", "4j", 0, 0.2549, 0.5], ["Zn", "2c", 0.5, 0, 0.5], ["Te", "2d", 0, 0, 0.5], ["Te", "4e", 0.25, 0.25, 0]]}}, "notes_on_the_results": {"notes": ["Through its 4 Te, La1 shares edges with 5 La, and corners with 10 La (La–Te–La 84 to 180°). Through its 5 Te, La2 shares edges with 8 La, and corners with 9 La (La–Te–La 87 to 180°). That count leaves out Zn.", "The relaxed crystal is itself among the listed phases, one from Alexandria.", "No lower state came from starting with parallel spins. The first, coarse run had moments, which died in the relaxation."]}, "run_times": {"relaxation_and_ground_state": ["The learned potential PET-MAD, first guess at the structure, which DFT may not use (8 atoms): 9 s on 4 vCPUs (AMD EPYC).", "r²SCAN+rVV10 single point (8 atoms, 32 k-points, spin-polarised): 96 s on 4 vCPUs (Intel Xeon Platinum 8175M).", "r²SCAN+rVV10 relaxation, 2 runs (8 atoms, 144 k-points, spin-polarised, 4 steps): 72 to 80 s each on 4 vCPUs (Intel Xeon).", "r²SCAN+rVV10 single point, 4 runs (8 atoms): from 6 s (120 k-points, light settings) to 23 s (336 k-points) on 4 vCPUs, summing to 67 s.", "r²SCAN+rVV10 single point with band energies (8 atoms, 180 k-points, bands at 166 k-points): 43 s on 4 vCPUs (Intel Xeon 6975P-C).", "r²SCAN+rVV10 single point with density of states (8 atoms, 105 k-points, 840-point k-mesh for the density of states): 11 s on 16 vCPUs (AMD EPYC).", "r²SCAN+rVV10+SOC single point with density of states (8 atoms, 105 k-points, 840-point k-mesh for the density of states): 47 s on 16 vCPUs (AMD EPYC).", "Together these used 40 vCPU-minutes."]}}